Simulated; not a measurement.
{"property": "how strain changes a hop's barrier", "host": "zinc-blende AlAs", "formula": "AlAs", "defect": "an interstitial N", "symbol": "N_i", "method": "Plane-wave PAW DFT, in a supercell of 256 sites with one k-point away from Γ, Gaussian smearing of 0.01 eV and no symmetry, at 0 K and without vibrations, dispersion or spin–orbit coupling. The starts are the lowest form and the highest saddle of the lowest path for long-range travel that a search with elastic bands had found in r²SCAN, without strain and with an older build. r²SCAN relaxed the atoms to 0.005 eV/Å without strain, and to 0.01 at each strain of the series. The saddle, to twice those forces, came from a minimum-mode search that tested its curvature and order once but not its ends, and was mostly followed by relaxations across that mode and our own Newton steps along it. HSE06 and PBEsol each moved the atoms again, without strain. Each method has its own lattice and elastic constants, and its cutoff's middle is 570 eV in r²SCAN, 510 eV in HSE06 and 510 eV in PBEsol. Each relaxed cell was searched for lower electronic states, with an open shell's net spin held. A strained one starts from the unstrained structure and magnetic order, so another form may come lower under strain. Dipoles come from the stress less the perfect supercell's, averaged over the defect's own symmetry.", "known_error": "This kind missed its check against measurements. The main methods missed five measured migration volumes, all small, by 93% of their mean size on average. Only one was in a host with a gap, germanium, where r²SCAN has the right sign but over twice the size. No saddle's anisotropy was checked. A migration volume can depend on the supercell's size, mostly in oxides and Ge. In r²SCAN a larger supercell changed 13 of 77 migration volumes by over 10% and 0.5 Å³, with a median of 19% among those. Ten of them were among the 32 in oxides, and two among the five in Ge.", "definitions": "Strain and stress are positive in tension. The conventional cell's a lies along x and its b in the plane of x and y, and tensors are listed as xx, yy, zz, yz, xz and xy. The elastic dipole is minus the formation energy's slope in the strain, with the atoms' chemical potentials fixed. The relaxation volume is that energy's slope in the pressure, where 1 Å³ is 6.24 meV/GPa. It's the crystal's change of volume at a fixed number of sites. An atom's listed neighbours are only its nearest, and may leave out bonds that are over about a tenth longer. The barrier is the saddle's energy over the lowest form's, which needn't lie beside it, and leaves out the defect's formation. The migration dipole is the saddle's less the mean over the lowest form's orientations, and a positive migration volume means that pressure raises the barrier. Under biaxial strain the crystal is a film on the named plane with a free face, and under uniaxial stress a bar along the named direction with free sides, both by linear elasticity. Slopes are for the printed orientation under each equivalent plane or direction. The series takes at each sign the one that lowers the energy most, as if the defect could turn, and does so for the form and the saddle separately, so it gives the easiest copy of this hop, which needn't be enough for long-range travel. The barrier's slopes hold only while a strain splits the lowest form's orientations by less than kT.", "notes": ["This charge needn't be the stable one at a given Fermi level."], "host_crystal": {"space_group": "F-43m", "a_b_c_Å": {"r²SCAN": [5.679, 5.679, 5.679], "HSE06": [5.682, 5.682, 5.682], "PBEsol": [5.674, 5.674, 5.674]}, "volume_per_atom_Å3": {"r²SCAN": 22.89, "HSE06": 22.94, "PBEsol": 22.83}, "bulk_modulus_GPa": {"r²SCAN": 76, "HSE06": 76, "PBEsol": 72}, "elastic_constants_in_r²SCAN_GPa": {"C11": 116, "C12": 55, "C44": 58}, "band_gap_eV": {"r²SCAN": 1.81, "HSE06": 2.09, "PBEsol": 1.34}, "gap_under_pressure_meV_per_GPa": {"r²SCAN": -19.6, "HSE06": -20.7, "PBEsol": -23.3}}, "lowest_form": {"charge": 0, "net_spin_μB": 1, "structure_in_r²SCAN": {"point_group_within_0.04_Å": "mm2", "in_words": "One N lies between the sites, with 1 As at 1.82 Å and 2 Al at 1.83 Å. One As has 1 N at 1.82 Å and 2 Al at 2.42 Å, and lies 0.72 Å from a site of As, which in the perfect crystal has 4 neighbours at a mean 2.46 Å. The host's other largest moves are Al by 0.35 Å, Al by 0.35 Å, Al by 0.33 Å and Al by 0.33 Å. The largest moments, in μB, are 0.54 on As.", "nearest_atoms_Å": ["As 0.91 0.00 0.00", "N -0.91 0.00 0.00", "Al -1.46 1.23 -1.23", "Al -1.46 -1.23 1.23", "Al 1.86 -1.57 -1.57", "Al 1.86 1.57 1.57"]}, "Bader_charges_and_volumes_in_r²SCAN": "N -2.00 e and 18.8 Å³; As -0.46 e and 28.3 Å³; the perfect host's Al +2.11 e and 7.2 Å³; the perfect host's As -2.11 e and 38.6 Å³", "elastic_dipole_eV": {"r²SCAN": [10.1, 0.9, 0.9, 4.8, 0.0, 0.0], "HSE06": [10.0, 0.8, 0.8, 4.9, 0.0, 0.0], "PBEsol": [8.8, 0.7, 0.7, 4.4, 0.0, 0.0]}, "relaxation_volume_Å3": {"r²SCAN": 8.5, "HSE06": 8.2, "PBEsol": 7.6}}, "saddle": {"charge": 0, "net_spin_μB": 1, "structure_in_r²SCAN": {"point_group_within_0.04_Å": "1", "in_words": "One N lies between the sites, with 1 Al at 1.81 Å, 1 Al at 2.01 Å and 1 As at 2.17 Å. The host's other largest moves are Al by 0.65 Å, Al by 0.33 Å and As by 0.31 Å. The largest moments, in μB, are 0.22 on As, 0.20 on N and 0.18 on As.", "nearest_atoms_Å": ["N 0.00 0.00 0.00", "Al -0.41 0.35 1.73", "Al -0.13 -1.70 -1.06", "As 1.04 1.90 -0.11", "As -2.11 -0.84 0.07"]}, "Bader_charges_and_volumes_in_r²SCAN": "N -1.66 e and 16.3 Å³", "elastic_dipole_eV": {"r²SCAN": [4.1, -2.9, 6.0, -3.6, -1.3, -1.7], "HSE06": [3.8, -3.2, 5.8, -3.6, -1.1, -1.9], "PBEsol": [3.2, -3.0, 4.9, -3.4, -1.2, -1.9]}, "relaxation_volume_Å3": {"r²SCAN": 5.0, "HSE06": 4.5, "PBEsol": 3.8}}, "hop": {"largest_moves_between_its_ends": "N by (-1.7, -1.7, 0.0) Å", "barrier_eV": {"r²SCAN": 1.72, "HSE06": 1.83, "PBEsol": 1.41}, "migration_dipole_eV": {"r²SCAN": [0.1, -6.9, 2.0, -3.6, -1.3, -1.7], "HSE06": [-0.1, -7.0, 2.0, -3.6, -1.1, -1.9], "PBEsol": [-0.2, -6.4, 1.5, -3.4, -1.2, -1.9]}, "migration_volume_Å3": {"r²SCAN": -3.4, "HSE06": -3.6, "PBEsol": -3.8}, "slopes_of_the_barrier": {"meV_per_%_of_biaxial_strain": {"(0 0 1)": {"r²SCAN": 87, "HSE06": 90, "PBEsol": 81}, "(0 1 0)": {"r²SCAN": -86, "HSE06": -86, "PBEsol": -76}, "(1 0 0)": {"r²SCAN": 50, "HSE06": 50, "PBEsol": 47}}, "meV_per_%_of_strain_under_uniaxial_stress": {"[1 1 0]": {"r²SCAN": 60, "HSE06": 64, "PBEsol": 59}, "[1 -1 0]": {"r²SCAN": 26, "HSE06": 24, "PBEsol": 20}, "[1 0 -1]": {"r²SCAN": -55, "HSE06": -53, "PBEsol": -50}, "[0 1 1]": {"r²SCAN": 61, "HSE06": 61, "PBEsol": 57}, "[0 1 -1]": {"r²SCAN": -12, "HSE06": -12, "PBEsol": -11}, "[1 0 1]": {"r²SCAN": -29, "HSE06": -31, "PBEsol": -25}}}, "classical_rates_with_an_assumed_prefactor_of_1e13_per_s": {"at_400_°C": {"log10_of_hops_per_s": {"r²SCAN": 0.1, "HSE06": -0.7, "PBEsol": 2.5}, "factor_at_1_GPa_of_pressure": {"r²SCAN": 1.4, "HSE06": 1.5, "PBEsol": 1.5}, "range_of_the_methods_in_decades": 3.1}}}, "agreement_of_the_methods": "Each of the defect's volumes and slopes has 3 methods. Of the 12 that aren't close to zero, they agree on every sign, and their range is a median 10% of the largest size.", "series_in_r²SCAN": {"hydrostatic_pressure": {"volume_change_%": [-1.5, 0.0, 1.5], "pressure_GPa": [1.17, 0.0, -1.1], "lowest_form": {"change_in_formation_energy_meV": [61, 0, -59], "mean_distance_from_N_to_its_1_nearest_As_Å": [1.814, 1.817, 1.82]}, "saddle": {"change_in_formation_energy_meV": [35, 0, -37], "mean_distance_from_N_to_its_2_nearest_Al_Å": [1.909, 1.909, 1.907]}, "barrier_eV": [1.695, 1.721, 1.744]}, "biaxial_strain_on_(0 0 1)_unless_another_is_named": {"strain_%": [-2.0, -1.0, 0.0, 1.0, 2.0], "stress_GPa": [-2.55, -1.23, 0.0, 1.15, 2.24], "volume_change_per_unit_strain": 1.05, "lowest_form": {"plane": ["(1 0 0)", "(1 0 0)", null, "(0 0 1)", "(0 0 1)"], "change_in_formation_energy_meV": [-171, -81, 0, -104, -213], "mean_distance_from_N_to_its_1_nearest_As_Å": [1.81, 1.813, 1.817, 1.818, 1.819]}, "saddle": {"plane": ["(0 0 1)", "(0 0 1)", null, "(0 1 0)", "(0 1 0)"], "change_in_formation_energy_meV": [-101, -48, 0, -129, -261], "mean_distance_from_N_to_its_2_nearest_Al_Å": [1.91, 1.911, 1.909, 1.902, 1.896]}, "barrier_eV": [1.792, 1.755, 1.721, 1.697, 1.674]}, "uniaxial_stress_along_[1 1 0]_unless_another_is_named": {"strain_%": [-1.0, 0.0, 1.0], "stress_GPa": [-1.2, 0.0, 1.15], "volume_change_per_unit_strain": 0.52, "lowest_form": {"direction": ["[0 1 -1]", null, "[1 1 0]"], "change_in_formation_energy_meV": [-89, 0, -52], "mean_distance_from_N_to_its_1_nearest_As_Å": [1.815, 1.817, 1.818]}, "saddle": {"direction": ["[0 1 1]", null, "[1 0 -1]"], "change_in_formation_energy_meV": [-42, 0, -77], "mean_distance_from_N_to_its_2_nearest_Al_Å": [1.904, 1.909, 1.906]}, "barrier_eV": [1.768, 1.721, 1.696]}}, "run_times": ["r²SCAN relaxation and search for lower states of the perfect supercell, in the DFT code (256 atoms): 209 s on 32 vCPUs (AMD EPYC).", "r²SCAN relaxation and search for lower states, in the DFT code (257 atoms): 1,373 s on 32 vCPUs (Intel Xeon 6975P-C).", "r²SCAN relaxations and searches for lower states under strain of the perfect supercell, in the DFT code, 8 runs (256 atoms): 354 to 927 s each on 32 vCPUs (AMD EPYC).", "r²SCAN relaxations and searches for lower states under strain, in the DFT code (257 atoms): 5,697 s on 32 vCPUs (AMD EPYC 9755).", "r²SCAN saddle search and search for lower states, in the DFT code (257 atoms): 6,025 s on 32 vCPUs (AMD EPYC 9755).", "r²SCAN saddle searches and searches for lower states under strain, in the DFT code (257 atoms): 6,312 s on 32 vCPUs (Intel Xeon 6975P-C).", "HSE06 relaxation and search for lower states of the perfect supercell, in the DFT code (256 atoms): 82 s on one H200.", "HSE06 relaxation and search for lower states, in the DFT code (257 atoms): 95 s on one H100.", "HSE06 saddle search and search for lower states, in the DFT code (257 atoms): 201 s on one H100.", "PBEsol relaxation and search for lower states of the perfect supercell, in the DFT code (256 atoms): 132 s on 32 vCPUs (AMD EPYC).", "PBEsol relaxation and search for lower states, in the DFT code (257 atoms): 455 s on 32 vCPUs (Intel Xeon 6975P-C).", "PBEsol saddle search and search for lower states, in the DFT code (257 atoms): 924 s on 32 vCPUs (AMD EPYC 9755)."]}